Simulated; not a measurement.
{"formula": "La2Zr2O7", "space_group": "C2/m", "property": "point defect", "of": {"defect": "interstitial Zr"}, "method": {"name": "r²SCAN supercell at one k-point, searched from several starting structures in PBEsol, corrected for its size, and set against HSE06's band edges", "program": "VASP 6.6.1, with our DFT code for the band edges and the permittivity, and pydefect 0.10.1 for the correction"}, "notes": ["Charges from +4 to −4 were calculated, in a supercell of 55 atoms whose images lie 9.9 Å apart. There, at one mean-value k-point, away from Γ, VASP relaxed 21 defect structures with PBEsol, and then, with r²SCAN, the best at each charge that the defect held. A relaxation stops, often at its first step in the second functional, once it is predicted to gain under 4 meV more in the first or 8 meV in the second, and that gain is counted. One that runs out of steps may have up to 50 meV left. The size correction (after Kumagai and Oba) uses a static permittivity of 10.1 to 15.3 by axis.", "The remaining notes are on the crystal's structure and ground state.", "The gap in r²SCAN is typically 20 to 30% too narrow, by our tests."], "caution": "Some of these results are doubtful; see the notes after them.", "values": {"host_band_gap_eV": 5.64, "stable_charges": [4, 3, 2, 1, 0, -1, -3], "further_charges_may_be_stable": true, "transition_levels": [{"charges": "+4/+3", "above_valence_band_eV": 3.16, "below_conduction_band_eV": 2.47}, {"charges": "+3/+2", "above_valence_band_eV": 3.84, "below_conduction_band_eV": 1.8}, {"charges": "+2/+1", "above_valence_band_eV": 4.28, "below_conduction_band_eV": 1.35}, {"charges": "+1/0", "above_valence_band_eV": 4.77, "below_conduction_band_eV": 0.87}, {"charges": "0/-1", "above_valence_band_eV": 5.25, "below_conduction_band_eV": 0.39}, {"charges": "-1/-3", "above_valence_band_eV": 5.63, "below_conduction_band_eV": 0.0}], "formation_energy_with_fermi_level_at_valence_band_top_eV": {"+4": -12.73, "+3": -9.56, "+2": -5.72, "+1": -1.44, "0": 3.33, "-1": 8.59, "-2": 14.27, "-3": 19.85, "-4": 26.04}, "formation_energy_with_fermi_level_in_mid_gap_eV": -1.45, "growth_for_these_energies": {"favours_the_defect": "most", "chemical_potentials_from_elements_at_0_K_eV": {"Zr": -0.4}, "in_equilibrium_with": ["the phases into which the crystal would decompose, in its place", "solid ZrO₂ from the Materials Project", "solid ZrO (structure by analogy)"]}, "opposite_growth": {"chemical_potentials_from_elements_at_0_K_eV": {"Zr": -9.03}, "in_equilibrium_with": ["the phases into which the crystal would decompose, in its place", "O₂ gas at 1000 K and 1 bar", "solid ZrO₂ from the Materials Project"], "adds_to_formation_energy_eV": 8.63}, "unpaired_electrons": {"+4": 0, "+3": 1, "+2": 0, "+1": 1, "0": 0, "-1": 1, "-3": 1}, "capture_of_a_carrier": {"charge_before": 3, "captures": "hole", "zero_phonon_line_eV": 3.16, "relaxation_energy_eV": 0.9, "mean_phonon_energy_meV": 66, "huang_rhys_factor": 13.6, "classical_barrier_to_nonradiative_capture_eV": 1.43, "emission_peak_if_radiative_eV": 2.27, "emission_width_at_300_K_eV": 0.62}}, "structure": {"cell": {"a": 7.189, "b": 10.04, "c": 5.651, "beta": 100.51}, "sites": [["La", "4g", 0, 0.3072, 0], ["Zr", "4i", 0.2531, 0, 0.4023], ["O", "2c", 0, 0, 0.5], ["O", "4i", 0.4412, 0, 0.7195], ["O", "8j", 0.2327, 0.1642, 0.2057]], "relaxed_in": "r²SCAN", "starting_structure": "a calculated one from the Alexandria database"}, "ground_state": {"method": "r²SCAN", "program": "our DFT code", "energy_above_hull_meV_per_atom": 156, "magnetic_order": "none"}, "notes_on_the_results": {"notes": ["Aligned by the mean electrostatic potential, HSE06's valence-band top lies 0.69 eV below r²SCAN's, and its conduction-band bottom 0.34 eV above r²SCAN's, whose gap is 4.61 eV with the supercell's settings. Unless it is said below, a deep level stays put while those edges move, so its depth changes by that edge's shift.", "The level (−1/−3) takes more than one electron at once, but there the charge −2 lies 0.05 eV higher, so near that a negative U isn't shown.", "At a charge of +4, it has 6 O at 2.08 to 2.19 Å, and 3 O atoms have moved 0.6 to 0.8 Å towards it. At a charge of +3, with one unpaired electron and 62% of the atoms' spin on one Zr, it has 6 O at 2.13 to 2.27 Å, and one O atom has moved 0.8 Å towards it. At a charge of +2, it has 6 O at 2.18 to 2.28 Å, and one O atom has moved 0.8 Å towards it. At a charge of +1, with one unpaired electron and 71% of the atoms' spin on two Zr, it has 5 O at 2.13 to 2.34 Å, and 2 O atoms have moved 0.7 Å off their sites. At a charge of 0, it has 5 O at 2.18 to 2.42 Å.", "At a charge of −2 it or the atoms near it can rearrange, but the best such structure that was found misses being stable by 0.05 eV where it comes nearest: it has 4 O at 2.10 to 2.36 Å, and 2 O atoms have moved 0.8 to 0.9 Å away from it.", "These energies put the crystal 99 meV per atom above its competing phases of other formulas, so it is taken as level with them, which narrows the chemical potentials' range or fixes them. From its element at 0 K, whatever else that would form, it costs 0.39 eV less.", "At a charge of +3 the defect can capture a hole from the valence-band top, which frees 3.16 eV. The atoms then move, by 2.0 amu^½ Å in mass-weighted distance, and give 0.90 eV to phonons, so the emission peaks at 2.27 eV. Of that relaxation, 0.39 eV is the correction for the cell's size, mostly for the ions' polarisation beyond it. The motion and its forces are only those within the cell. By the forces that set off that motion, the phonons' mean energy is 66 meV, and so the Huang–Rhys factor is 14. That makes the band 0.57 eV wide at half its height in the cold, and 0.62 eV at 300 K. The two states' parabolas cross 1.4 eV up, which is the classical barrier to capture without light. Any error in HSE06's gap passes into these energies. Stiff modes rule the phonons' mean energy, so the Huang–Rhys factor is a lower bound. The hole is taken from its band's edge, though by this method it first traps itself in this crystal, by 0.74 eV, which would lower the zero-phonon line by as much. In our tests in GaN, this method's emission peaks were 0.15 to 0.9 eV too low.", "Where Zr has a partly filled d or f shell, its levels are less sure, since r²SCAN misplaces such a shell. Much of the conduction-band bottom lies on La, whose 4f levels r²SCAN misplaces, so the defect's levels are less sure than usual. That near the conduction-band bottom, and at so high a charge, (−1/−3) may not lie in the gap at all, given the error of the correction for the cell's size.", "O₂ is taken as no richer than at 1000 K and 1 bar, and all else is at 0 K. With the Fermi level less than 3.19 eV above the valence-band top its energy is below zero, so it would form until it had pushed the Fermi level back. No growth is in equilibrium with so unstable a crystal. Its own atoms' chemical potentials are on average 0.10 eV higher than those that are used, and one element's may be many times that, which would shift the formation energies, but not the levels.", "At a charge of −4, where it isn't stable, the last carriers may be the band's own, which only so small a cell holds near the defect. The size correction reaches 3.6 eV, so the energy at a charge of +4 and +3 is less sure. The level (−1/−3) lies inside r²SCAN's own conduction band, and would leave the gap if it moved with that edge to HSE06's. Its structure at a charge of −1 and −3 isn't described here, and may differ by bonds that are broken or made. Each charge's spin was chosen at a k-point that splits degenerate levels, and in PBEsol unless another came close there, so a higher one may be the true one. Only its likeliest places were calculated, so a lower one may have been missed. Only the nearest neighbours are listed, so longer bonds may be left out. HSE06 often makes so wide a gap too narrow, by a few tenths of an eV or, in the widest, by over 2 eV, so levels may lie further from one edge or both than is given, and one just inside the true gap may be missed. The edges' error also passes into the formation energies of charged states, and of those with a shallow or localised carrier.", "The remaining notes are on the crystal's structure and ground state.", "The crystal lies 156 meV per atom above another structure of this formula, a measured one (COD 2002248) in space group Fd-3m."], "on_the_method": {"known_error": "This sort of defect wasn't checked systematically, but donors' levels deeper than 0.1 eV were 0.4 eV from measured ones on average, and anion vacancies' 0.6 eV; formation energies were 0.5 eV off for Schottky and Frenkel pairs, nearly all in halides, and a like calculation of neutral oxygen vacancies was 0.8 eV off."}}, "run_times": {"this_property": ["Our DFT code, r²SCAN single point (11 atoms, 48 k-points): 8 s on 4 vCPUs (AMD EPYC).", "Our DFT code, HSE06 single point with band energies (11 atoms, 30 k-points, bands at 3 k-points): 62 s on 16 vCPUs (AMD EPYC).", "Our DFT code, r²SCAN single point with band energies (11 atoms, 80 k-points, bands at 4 k-points): 9 s on 4 vCPUs (AMD EPYC).", "Our DFT code, r²SCAN DFPT Γ-point phonons, permittivity and Born charges with their ground state (11 atoms, 48 k-points, further k-points of its own for the field's response): 24 s on 16 vCPUs (AMD EPYC).", "pydefect, finite-size charge corrections, 29 runs: 1 to 4 s each on 4 vCPUs, summing to 71 s.", "Its runs, timed or not, include those on the perfect crystal, and any on an element, but not those behind its hull of competing phases."]}}